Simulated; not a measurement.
{"formula": "Ag2CdGeS4", "space_group": "I-42m", "property": "large polarons", "method": {"name": "r²SCAN, by Fröhlich's model and Feynman's solution of it, from the band masses, the Born charges and the vibrations at Γ", "program": "dft", "known_error": "In our tests on six simple semiconductors and halides, the electrons' coupling lay within 20% of the value that follows from measurements in five (listed by Devreese, arXiv:cond-mat/0004497) and was half of it in CuCl (whose measured phonon we took from memory), and holes, edges of d or f bands and compounds of Pb, Bi or Po weren't tested."}, "notes": ["Masses are in electron masses, at the polar phonons' energy from each band edge, and α is the Fröhlich coupling. The model leaves out short-range forces, which can trap a carrier whatever its α.", "Here k is in the reciprocal vectors of the cell that is given.", "The remaining notes are on the crystal's structure and ground state.", "r²SCAN puts Cu's and Ag's filled d levels too high, so such a compound's gap is typically 0.6 to 1.1 eV too narrow, and can close."], "caution": "Some of these results are doubtful; see the notes after them.", "structure": {"cell": {"a": 5.607, "c": 11.712}, "sites": [["Ag", "4d", 0, 0.5, 0.25], ["Cd", "2a", 0, 0, 0], ["Ge", "2b", 0, 0, 0.5], ["S", "8i", 0.2248, 0.2248, 0.3848]], "relaxed_in": "r²SCAN", "starting_structure": "a calculated one from the Alexandria database"}, "values": {"electron_frohlich_coupling": 0.42, "electron_polaron_binding_meV": 13, "electron_polaron_mass_m_e": 0.17, "hole_frohlich_coupling": 0.916, "hole_polaron_binding_meV": 29, "hole_polaron_mass_m_e": 1.1, "mean_longitudinal_polar_phonon_meV": 31}, "ground_state": {"method": "r²SCAN", "program": "dft", "energy_above_hull_meV_per_atom": 15, "magnetic_order": "none"}, "notes_on_the_results": {"notes": ["ε∞ is 6.54 and ε₀ is 9.61, and 1/ε∞ − 1/ε₀, as a mean over directions, is 0.0487. The longitudinal polar modes that screen most lie between 18 and 48 meV.", "Electrons, at Γ: the conductivity mass is 0.16, and α uses ⟨√m⟩² = 0.16. Summed over the polar modes, α is 0.42, and with a mean phonon of 31 meV the length √(ħ/2mω) is 27.6 Å. The polaron is bound by 13.1 meV, and its mass is 0.17.", "Holes, at Γ: the conductivity mass is 0.89, and α uses ⟨√m⟩² = 0.75, over 2 bands. Summed over the polar modes, α is 0.92, and with a mean phonon of 31 meV the length √(ħ/2mω) is 12.8 Å. The polaron is bound by 28.8 meV, and its mass is 1.1. With the band's anisotropy, the coupling is taken to add to the polaron's mass as α = 1.02 would in a round band. By direction and band, the masses run from about 0.17 to 4.2 or more, so one mass stands for them only roughly. Another valley at the zone-boundary point k = (0.5, 0.5, 0), 0.06 eV further from the gap, is left out.", "With so narrow a calculated gap, ε∞ and a light band's mass can be far off, and the polarons' values with them.", "The remaining notes are on the crystal's structure and ground state.", "The crystal lies 15 meV per atom above another structure of this formula, one from the Materials Project in space group Pna2_1."]}, "run_times": {"this_property": ["r²SCAN DFPT Γ-point phonons, permittivity and Born charges with their ground state (8 atoms, 147 k-points, further k-points of its own for the field's response): 37 s on 16 vCPUs (AMD EPYC).", "r²SCAN single point with band energies, 4 runs (8 atoms, 147 k-points): from 12 s (bands at 4 k-points) to 22 s (bands at 49 k-points) on 4 vCPUs (AMD EPYC), summing to 62 s.", "Together these used 14 vCPU-minutes."]}}